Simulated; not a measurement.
{"formula": "TaReSi", "space_group": "P-62m", "property": "Bader charges", "method": {"name": "r²SCAN, with Bader's analysis of the density", "program": "our DFT code", "known_error": "In our tests on over 100 crystals, our DFT code's and VASP's mean charges of an element differed by 0.01 e in the median, and by about 0.3 e at most, in perchlorates, where our DFT code's match a calculation with all the electrons."}, "notes": ["Sites are numbered by element in the order of the structure's list, and are given only where an element's atoms differ by 0.05 e or more.", "A Bader charge is not an oxidation state: in a salt it's usually smaller, and in an alloy it also counts how the atoms share the space.", "Our own script averages the atoms' charges, and gives any maximum of the density on a bond between two like atoms of a non-metal or metalloid to those atoms.", "Electrons between the atoms, as in an electride, count as an atom's unless the density has a maximum there.", "The values leave out spin–orbit coupling.", "The remaining notes are on the crystal's structure and ground state.", "A real form can lie above another if it is made at high pressure or temperature. DFT can also misrank two forms, as r²SCAN puts rutile above anatase, and hcp Co above bcc."], "caution": "The crystal's structure or ground state is in some doubt; see the notes after the results.", "values": {"mean_charges_e": {"Ta": 1.3, "Re": -0.84, "Si": -0.46}, "charges_of_unlike_sites_e": {"Si1": 0.19, "Si2": -0.78}, "mean_basin_volumes_Å3": {"Ta": 13.1, "Re": 17.9, "Si": 13.2}}, "structure": {"cell": {"a": 6.83, "c": 3.283}, "sites": [["Ta", "3f", 0.4008, 0, 0], ["Re", "3g", 0.7404, 0, 0.5], ["Si", "1a", 0, 0, 0], ["Si", "2d", "1/3", "2/3", 0.5]], "relaxed_in": "r²SCAN", "starting_structure": "a calculated one from the Materials Project"}, "ground_state": {"method": "r²SCAN", "program": "our DFT code", "energy_above_hull_meV_per_atom": 22, "magnetic_order": "none"}, "notes_on_the_results": {"notes": ["The remaining notes are on the crystal's structure and ground state.", "The crystal lies 22 meV per atom above another structure of this formula, one from the Materials Project in space group Ima2."]}, "run_times": {"this_property": ["Our DFT code, r²SCAN single point with Bader charges (9 atoms, 960 k-points): 63 s on 4 vCPUs (AMD EPYC)."]}}